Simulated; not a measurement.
{"material": "amorphous Ge₂₃Sb₂₃Se₂₉Te₂₅", "nominal_atomic_percent": {"Ge": 23.0, "Sb": 23.0, "Se": 29.0, "Te": 25.0}, "how_its_cells_were_made": "A learned potential (a NEP) cooled 6 melts of about 101 atoms (starting temperature 1200 K) at 0.7 K/ps, under 0.3 GPa, and another, PET-MAD, annealed them. VASP, in r²SCAN+rVV10 without spin, then relaxed each glass's atoms and volume at 0 K. The melts were cooled under a load, which was chosen to bring six trial glasses near their measured densities. So fast a quench leaves more disorder than a real glass has, and the composition may really crystallise or unmix.", "remarks": ["Some of these results are doubtful; see the notes after them."], "cell": "Number 5 of 5. One cell's values scatter about the glass's.", "atoms_in_the_cell": {"Ge": 24, "Sb": 24, "Se": 30, "Te": 26}, "structure": {"method": "A learned potential's quench, last relaxed in r²SCAN+rVV10 by our DFT code.", "cubic_cell_side_angstrom": 14.618, "positions_angstrom": {"Ge": [[14.35, 11.51, 6.27], [5.73, 0.73, 8.1], [3.49, 7.67, 7.93], [7.41, 10.03, 13.46], [10.81, 9.08, 6.29], [0.45, 8.89, 4.41], [6.46, 5.41, 4.15], [3.82, 11.63, 14.37], [3.42, 13.43, 10.64], [10.88, 2.18, 11.16], [6.52, 2.15, 3.48], [0.15, 5.07, 3.86], [8.68, 0.37, 2.9], [0.27, 2.65, 1.07], [3.92, 9.69, 10.83], [5.22, 1.52, 13.04], [3.39, 9.71, 2.98], [12.75, 6.15, 11.53], [7.28, 2.91, 12.47], [4.42, 0.16, 2.42], [3.08, 4.22, 1.55], [10.56, 12.19, 7.29], [8.89, 4.46, 1.04], [7.18, 11.18, 5.32]], "Sb": [[10.77, 4.41, 5.68], [14.51, 6.26, 7.33], [4.43, 12.02, 7.19], [6.38, 7.51, 2.52], [9.44, 12.81, 12.05], [7.03, 14.21, 13.64], [4.64, 5.16, 7.63], [8.96, 5.35, 12.27], [2.06, 0.96, 7.6], [14.34, 2.81, 5.3], [10.91, 14.22, 5.51], [7.63, 3.05, 8.72], [0.75, 10.89, 11.24], [2.06, 5.71, 12.17], [12.79, 13.54, 10.14], [7.34, 7.06, 10.53], [9.95, 8.03, 0.72], [12.88, 7.7, 9.22], [0.38, 12.02, 2.23], [14.48, 2.51, 11.33], [13.59, 14.58, 2.86], [1.62, 7.87, 2.01], [9.05, 8.15, 3.55], [12.36, 11.26, 14.39]], "Se": [[8.33, 3.98, 3.42], [13.37, 10.74, 4.09], [12.82, 1.53, 9.45], [8.83, 10.5, 7.21], [6.12, 13.04, 8.86], [0.89, 4.46, 10.02], [10.19, 13.58, 9.19], [12.32, 9.02, 1.11], [13.29, 1.06, 0.41], [12.42, 10.68, 7.73], [2.26, 6.21, 4.0], [10.61, 7.34, 8.06], [2.36, 7.79, 10.13], [4.8, 3.72, 4.39], [4.17, 0.23, 6.17], [10.86, 7.38, 12.31], [11.87, 14.01, 12.5], [10.91, 5.66, 1.28], [8.49, 10.63, 3.31], [5.04, 10.41, 1.38], [9.81, 11.71, 14.49], [1.99, 3.38, 6.66], [7.82, 1.28, 10.65], [12.5, 3.83, 12.51], [2.29, 12.52, 8.61], [14.31, 4.95, 1.53], [14.53, 6.92, 12.99], [5.65, 11.94, 12.79], [12.85, 4.08, 7.28], [7.2, 5.81, 0.18]], "Te": [[3.56, 6.6, 0.29], [12.63, 10.35, 11.7], [2.47, 11.92, 4.1], [9.28, 2.19, 14.37], [7.81, 13.85, 5.26], [10.97, 13.16, 2.86], [3.69, 1.49, 9.89], [8.57, 10.25, 11.05], [6.8, 13.39, 1.71], [5.26, 2.45, 0.98], [10.03, 4.4, 9.73], [5.35, 4.99, 10.39], [13.13, 6.98, 4.87], [5.6, 8.18, 12.44], [2.69, 13.85, 0.49], [13.79, 14.1, 6.1], [2.02, 9.86, 13.6], [2.02, 3.05, 13.79], [4.93, 8.66, 4.79], [11.69, 2.71, 3.62], [5.42, 9.43, 8.49], [1.37, 9.14, 7.01], [9.31, 2.18, 6.61], [1.63, 1.74, 3.09], [7.08, 6.21, 6.63], [0.89, 13.63, 11.88]]}}, "density": {"method": "The volume that VASP's r²SCAN+rVV10 gave after the learned potential's quench.", "known_error": "It was about 4% under the measured density in 32 chalcogenide glasses and films.", "g_per_cm3": 5.5}, "thermal_conductivity": {"method": "Calculated by the harmonic theory of Allen and Feldman, in r²SCAN+rVV10 without spin, by our plane-wave PAW DFT code. That relaxed the cell's atoms again at its volume, to 0.003 eV/Å, and found its force constants by perturbation theory, at 300 eV and Γ. They were interpolated to 4×4×4 wavevectors, with the long-ranged forces of the Born charges. A mode's diffusivity sums its couplings to the others by the heat flux, and we gave that sum's delta function a Gaussian's standard deviation of 0.31 meV, which is four spacings of the lower half of the modes. The modes have Bose–Einstein statistics, and the structure is frozen at every temperature. Anharmonicity, the long free paths of sound waves, any electrons' heat and a film's interfaces are left out.", "known_error": "It usually reads low, and it failed its check on changes. For about 35 chalcogenide glasses and films at room temperature, it gave a median of about 0.75 of the measured value, and 0.6 to 1.15 for eight in ten. Most bulk selenides read about 0.7, as did Ge₂Sb₂Te₅, the best-measured film, while one laboratory's films and two Te-rich glasses mostly read high. It followed the changes among bulk Ge–Ga–Se glasses, but among like tellurides it did worse than assuming none. Other temperatures are unchecked, and many such glasses soften or crystallise below 600 K.", "at_300_k_w_per_m_k": 0.169, "along_x_y_and_z_at_300_k_w_per_m_k": [0.164, 0.186, 0.156], "by_temperature_w_per_m_k": {"100 K": 0.156, "150 K": 0.163, "200 K": 0.166, "250 K": 0.168, "300 K": 0.169, "400 K": 0.169, "500 K": 0.17, "600 K": 0.17}}, "dielectric_response": {"method": "Perturbation theory in r²SCAN+rVV10 by our DFT code, on one shifted k-point, with the ions' part from the harmonic modes at Γ. One soft mode can dominate that part in a cell.", "known_error": "These weren't checked against measurements, and defect levels in a quenched cell's gap can inflate them. In 99 chalcogenide cells the electronic constant was a median 6% above that of a method in VASP, and the static one 9%. In this cell, the program warned that the k-points may be too few for this response.", "electronic_dielectric_constant": 16.9, "static_dielectric_constant": 35.8, "mean_born_charges_e": {"Ge": 2.16, "Sb": 3.0, "Se": -2.36, "Te": -2.04}}, "notes_on_the_results": {"remarks": ["1 of the 6 melts ended with crystallites or stacked layers, and is left out."]}, "run_times": ["r²SCAN+rVV10 relaxation, perturbation theory with a field and Allen–Feldman sums in our DFT code (104 atoms): 1,249 s on 16 vCPUs (AMD EPYC)."]}